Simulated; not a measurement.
{"formula": "NaRhO2", "space_group": "R-3m", "property": "point defect", "of": {"defect": "Rh on Na's site"}, "method": {"name": "r²SCAN supercell at one k-point, searched from several starting structures in PBEsol, corrected for its size, and set against HSE06's band edges", "program": "VASP 6.6.1, with our DFT code for the band edges and the permittivity, and pydefect 0.10.1 for the correction"}, "notes": ["Charges from +4 to −2 were calculated, in a supercell of 80 atoms whose images lie 10.3 Å apart. There, at one mean-value k-point, away from Γ, VASP relaxed 21 defect structures with PBEsol, and then, with r²SCAN, the best at each charge that the defect held. A relaxation stops, often at its first step in the second functional, once it is predicted to gain under 4 meV more in the first or 8 meV in the second, and that gain is counted. One that runs out of steps may have up to 50 meV left. The size correction (after Kumagai and Oba) uses a static permittivity of 6.0 to 11.0 by axis.", "Where Rh has a partly filled d or f shell, its levels are less sure, since r²SCAN misplaces such a shell.", "O₂ is taken as no richer than at 1000 K and 1 bar, and all else is at 0 K.", "Each charge's spin was chosen at a k-point that splits degenerate levels, and in PBEsol unless another came close there, so a higher one may be the true one. Only the nearest neighbours are listed, so longer bonds may be left out. In such a compound of Rh, HSE06's gap may be too wide as well as too narrow, and the levels' depths err with it. The edges' error also passes into the formation energies of charged states, and of those with a shallow or localised carrier.", "The remaining notes are on the crystal's structure and ground state.", "In our tests on compounds of Rh, Ir, Pd, Pt or Au with oxygen or a halogen, the gap in r²SCAN was typically 30 to 50% narrower than HSE06's, which may itself be too wide."], "caution": "Some of these results are doubtful; see the notes after them.", "structure": {"cell": {"a": 3.116, "c": 15.318}, "sites": [["Na", "3a", 0, 0, 0], ["Rh", "3b", 0, 0, 0.5], ["O", "6c", 0, 0, 0.2337]], "relaxed_in": "r²SCAN", "starting_structure": "a measured one from the Crystallography Open Database"}, "values": {"host_band_gap_eV": 3.22, "stable_charges": [0], "further_charges_may_be_stable": true, "transition_levels": [], "formation_energy_with_fermi_level_at_valence_band_top_eV": {"0": 2.35}, "formation_energy_with_fermi_level_in_mid_gap_eV": 2.35, "growth_for_these_energies": {"favours_the_defect": "most", "chemical_potentials_from_elements_at_0_K_eV": {"Rh": 0.0, "Na": -2.35}, "in_equilibrium_with": ["elemental Rh", "solid NaRh₂O₄ from the Materials Project"]}, "opposite_growth": {"chemical_potentials_from_elements_at_0_K_eV": {"Rh": -1.25, "Na": -1.95}, "in_equilibrium_with": ["solid Na₂RhO₃ (structure by analogy)"], "adds_to_formation_energy_eV": 1.66}, "unpaired_electrons": {"0": 2}}, "ground_state": {"method": "r²SCAN", "program": "our DFT code", "energy_above_hull_meV_per_atom": 0, "magnetic_order": "none"}, "notes_on_the_results": {"notes": ["Aligned by the mean electrostatic potential, HSE06's valence-band top lies 1.01 eV below r²SCAN's, and its conduction-band bottom 0.52 eV above r²SCAN's, whose gap is 1.69 eV with the supercell's settings. Unless it is said below, a deep level stays put while those edges move, so its depth changes by that edge's shift.", "The defect is neutral at every Fermi level, with no level in the gap. It isn't clear whether one of its orbitals shifts with a band edge from r²SCAN to HSE06, which leaves its donor level (between 2.08 and 3.22 eV below the conduction-band bottom) unsettled.", "At a charge of 0, with two unpaired electrons and 77% of the atoms' spin on one Rh, it has 6 O at 2.34 Å, where Na had 6 O at 2.36 Å.", "These further numbers aren't settled. A state at a charge of +1 isn't counted, since a carrier is too loosely held for this method to be trusted on its energy. If it is counted, then by r²SCAN's own states, at +2, +1, 0, −1 and −2, (+1/0) lies 0.13 eV above the valence-band top. A carrier in a wide orbital is counted from its band edge there, and moves with it from r²SCAN to HSE06. The energy of so spread a hole depends on the cell. At its one k-point, the perfect crystal's highest filled level lies 0.05 eV below the valence-band top.", "These numbers aren't settled, and are only for information. With the Fermi level at the valence-band top, the formation energy came out at 4.61 eV at a charge of +2.", "With the Fermi level at the valence-band top, the formation energy is 10.62 eV at a charge of −2. By these runs that charge is never stable, and in a larger cell the defect may not keep it."], "on_the_method": {"known_error": "This sort of defect wasn't checked systematically, but donors' levels deeper than 0.1 eV were 0.4 eV from measured ones on average, and anion vacancies' 0.6 eV; formation energies were 0.5 eV off for Schottky and Frenkel pairs, nearly all in halides, and a like calculation of neutral oxygen vacancies was 0.8 eV off."}}, "run_times": {"this_property": ["Our DFT code, r²SCAN single point (4 atoms, 256 k-points): 4 s on 4 vCPUs (Intel Xeon).", "Our DFT code, HSE06 single point with band energies (4 atoms, 256 k-points, bands at 3 k-points): 19 s on 16 vCPUs (Intel Xeon).", "Our DFT code, r²SCAN single point with band energies (4 atoms, 500 k-points, bands at 4 k-points): 5 s on 4 vCPUs (Intel Xeon).", "Our DFT code, r²SCAN DFPT Γ-point phonons, permittivity and Born charges with their ground state (4 atoms, 432 k-points, further k-points of its own for the field's response): 22 s on 4 vCPUs (AMD EPYC).", "pydefect, finite-size charge corrections, 20 runs: 2 to 3 s each on 4 vCPUs (AMD EPYC), summing to 54 s.", "Its runs, timed or not, include those on the perfect crystal, and any on an element, but not those behind its hull of competing phases."]}}